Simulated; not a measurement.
{"material": "amorphous SiO₂/largely crystalline HfO₂ with an oxide layer of Sm, at 10.9×10¹⁴ cations/cm²", "family": "thinner and thicker dipole layers between amorphous silica and largely crystalline hafnia", "design": {"dopant": "Sm", "codopant": null, "share": 50, "cations": 12}, "added_cations_1e14_per_cm2": {"Sm": 10.88}, "method": "Learned potentials made this structure. NEP89 quenched the two films, and PET-MAD relaxed them, and then, with every mass set to 25 u, melted the middle of the stack at 5000 K, held it at 3200 K for 4.5 ps, cooled it to 1400 K in 9 ps and then to 100 K, and relaxed it. r²SCAN in our DFT code at 500 eV (PAW, Γ point, dipole correction) then relaxed it for up to 12 steps, towards 0.12 eV/Å. Atoms tagged 0 stayed where the potentials put them, and those tagged 2 moved as one body. The undoped stacks' and crystalline oxides' values were calculated beforehand in our DFT code, with the same PAW files. A threshold shift is the vacuum step of a blank, which is the same stack with a layer of HfO₂, less this stack's. The learned potential is poor for open 4f shells, so it melted Y in place of Sm, and only the DFT relaxation tells the two apart. There Sm is trivalent, with its 4f electrons held in the core, so their levels are left out of the gap. The blank's layer has as many cations as this one. What HSE06 adds to the blank is taken from a blank with eight. No cell was tested for whether bonds still join the silica to the hafnia.", "check_against_measurements": "At this dose the method failed its check. With La, Al and Y, mean shifts from the blank were 0.37 V off, where predicting no shift gives 0.29, though the three came out in the measured order. From the stack with no layer, which wasn't the check's zero, they were 0.20 V off. The measured values were interpolated or scaled from other doses, and the other elements and quantities are unchecked at this one. No measured shift was compared for Sm.", "limits": "There is no silicon channel, gate metal or fixed charge, and the layer was put at the interface by hand. The potentials have no explicit long-range electrostatics. PET-MAD's energies favour large dipoles more than r²SCAN's do, so it probably exaggerates differences between layers. The slab's free faces can set its gap. The melt's height is fixed by an assumed volume for each oxide, which the added thickness mostly repeats.", "note": "This is one small glass. Its step scatters from glass to glass by 0.6 to 1.2 V, depending on the layer, so only the mean of many is a prediction. A state's shares are as our DFT code divides it among the atoms, and another division would give other shares.", "caution": "Some of these results are doubtful; see the notes after them.", "zero_of_the_shifts": "The blank only adds HfO₂ to HfO₂, which should shift nothing, yet its vacuum step lies 0.41 ± 0.05 V from that of the stack with no layer, for an unknown cause. So the zero of these shifts is unsure by about that much, and those from the blank were mostly more negative than the measured ones.", "threshold_shift_of_all_cells_V": {"mean": -0.687, "standard_error": 0.083, "cells": 125, "mean_from_the_stack_with_no_layer": -0.275}, "r2SCAN": {"vacuum_step_hafnia_less_silica_eV": -1.607, "slab_gap_eV": 3.617, "highest_filled_state_shares": {"O": 0.93, "Si": 0.0, "Hf": 0.0, "Sm": 0.06}, "lowest_empty_state_shares": {"O": 0.39, "Si": 0.0, "Hf": 0.61, "Sm": 0.0}, "threshold_shift_V": 0.538, "largest_force_left_eV_per_angstrom": 0.361, "dopants": {"Sm": {"effective_coordination_number": 5.52, "oxygen_bond_angstrom": 2.338, "share_of_its_oxygens_on_Si": 0.33, "share_of_its_oxygens_on_Hf": 0.53}}, "Si_O_Si_bridges": 43, "oxygens_on_one_Si": 10, "O_O_bonds": 0}, "HSE06_on_that_structure": {"vacuum_step_hafnia_less_silica_eV": -1.766, "slab_gap_eV": 4.542}, "structure_from_the_learned_potentials": {"cell_angstrom": [10.5, 10.5, 31.0], "elements": "O O Si O Si O Si O O O O Si O Si O O Si O O O O O O Si O O O O Si O O O Si Si Si O O Si O O Si O Si O O Si Si O O Si O Si Si O Si Si O O O O O O O O O O O Si O O Si Si O O Hf Hf O O O Hf Hf O O O O Hf Hf O Hf O Hf Hf O O O O O O O Hf Hf O O O O O O O O O Hf Hf O O O Hf Hf O O Hf O Hf O O O O Hf O Hf Hf O Hf Hf O O O O O Hf O Hf O O O O Sm O O Sm O O Sm O Sm O O O O Sm Sm Sm O Sm O Sm Sm O Sm O Sm O O O O", "tags": "000011001110110101010000001100001000010110110011101011110100011001001010111221221112122122212111212211112111122112121222212221112221122212121221111111111111111111111111111111", "positions_angstrom": [[2.664, 7.051, 7.711], [5.564, 3.476, 8.182], [6.219, 0.589, 7.212], [2.446, 10.055, 9.122], [5.274, 4.04, 12.078], [5.874, 0.372, 10.858], [6.163, 3.412, 6.682], [1.375, 8.033, 5.678], [6.896, 10.084, 13.412], [6.663, 6.596, 10.232], [0.857, 5.709, 10.922], [8.824, 4.387, 7.5], [5.206, 5.726, 12.177], [8.172, 3.076, 11.631], [7.292, 1.156, 8.324], [10.077, 7.197, 12.662], [5.41, 6.345, 6.188], [4.086, 7.062, 10.089], [6.736, 7.254, 5.879], [9.736, 9.928, 12.781], [0.376, 8.959, 7.929], [8.032, 5.595, 8.18], [9.531, 3.603, 8.74], [0.558, 3.048, 8.762], [3.46, 4.846, 8.76], [6.916, 9.828, 6.478], [6.87, 3.637, 12.415], [7.529, 2.449, 10.315], [0.179, 8.973, 6.331], [4.008, 6.889, 5.494], [3.392, 2.081, 8.782], [5.607, 4.732, 5.864], [0.46, 4.23, 11.474], [7.649, 8.38, 6.67], [3.836, 6.4, 8.638], [9.908, 4.815, 6.359], [5.872, 1.86, 6.215], [9.521, 0.256, 11.425], [5.21, 6.528, 7.787], [0.943, 8.242, 10.453], [6.065, 3.664, 16.516], [7.77, 8.082, 8.28], [5.36, 6.968, 11.109], [9.191, 7.01, 10.152], [9.162, 8.438, 6.032], [3.307, 0.58, 8.16], [7.904, 6.804, 9.237], [0.238, 0.16, 10.347], [2.924, 7.5, 13.519], [0.934, 4.253, 6.254], [4.335, 3.422, 13.185], [4.21, 3.451, 9.046], [7.144, 0.924, 9.96], [4.386, 10.466, 13.117], [0.949, 9.484, 9.407], [5.692, 9.982, 12.29], [0.987, 2.714, 5.632], [4.754, 3.562, 10.597], [1.383, 4.032, 7.783], [1.86, 5.415, 5.62], [4.829, 0.07, 7.908], [0.982, 3.144, 10.332], [8.27, 10.375, 10.485], [2.594, 0.757, 6.705], [7.766, 3.491, 6.7], [9.093, 1.757, 12.187], [0.278, 0.039, 5.824], [2.464, 6.873, 6.091], [5.581, 8.37, 11.88], [0.528, 1.597, 8.014], [10.491, 7.08, 11.095], [1.073, 1.298, 6.484], [10.375, 5.196, 19.806], [2.504, 6.914, 21.576], [9.143, 5.19, 21.389], [2.566, 8.731, 25.085], [1.096, 8.734, 23.692], [4.01, 9.092, 15.598], [9.067, 8.742, 23.484], [2.568, 1.73, 25.085], [8.984, 8.595, 21.276], [7.36, 1.342, 20.073], [7.853, 6.735, 21.154], [1.421, 10.483, 25.506], [4.73, 1.795, 19.747], [2.567, 5.228, 25.083], [10.484, 3.481, 23.97], [7.096, 7.208, 18.281], [7.821, 5.233, 25.069], [3.865, 6.98, 25.455], [5.23, 6.982, 23.979], [3.546, 1.756, 21.418], [3.864, 10.481, 25.46], [4.312, 6.812, 17.046], [2.341, 10.467, 21.63], [2.464, 5.269, 19.692], [9.067, 1.732, 23.487], [7.241, 9.12, 20.462], [1.099, 5.23, 23.686], [5.228, 10.482, 23.982], [3.759, 5.215, 21.361], [4.762, 8.625, 19.74], [4.95, 10.488, 21.699], [2.46, 3.51, 21.443], [3.813, 8.736, 23.499], [5.217, 5.406, 19.902], [10.315, 7.019, 21.791], [4.97, 3.465, 21.834], [7.884, 3.721, 20.966], [6.342, 8.733, 23.686], [5.231, 3.481, 23.979], [1.146, 3.452, 19.845], [10.269, 3.444, 21.849], [6.345, 1.73, 23.693], [10.155, 8.637, 19.619], [10.486, 6.982, 23.968], [3.525, 8.716, 21.44], [9.118, 6.985, 25.437], [6.674, 10.48, 25.504], [7.82, 8.733, 25.071], [9.07, 5.234, 23.484], [6.223, 7.188, 20.055], [1.42, 3.482, 25.506], [9.116, 10.485, 25.448], [3.817, 1.729, 23.499], [2.22, 8.72, 19.872], [1.03, 10.45, 19.93], [2.237, 1.602, 19.801], [7.822, 1.731, 25.075], [10.482, 10.485, 23.972], [3.865, 3.477, 25.455], [5.854, 0.025, 19.774], [8.933, 1.882, 21.239], [6.345, 5.233, 23.685], [6.675, 3.485, 25.5], [1.423, 6.979, 25.5], [5.018, 7.068, 21.878], [9.115, 3.483, 25.44], [1.172, 6.909, 19.968], [3.816, 5.228, 23.499], [7.339, 6.288, 16.586], [1.098, 1.733, 23.69], [6.676, 6.984, 25.499], [5.018, 10.496, 17.87], [5.978, 4.984, 15.535], [2.597, 2.983, 14.282], [9.905, 10.454, 21.654], [0.995, 8.345, 15.192], [3.481, 8.681, 17.736], [10.254, 1.798, 19.776], [9.307, 4.206, 11.527], [3.307, 1.68, 17.777], [1.191, 1.148, 14.23], [8.512, 8.367, 14.152], [1.507, 7.087, 17.936], [4.697, 3.515, 17.472], [9.102, 9.838, 15.636], [2.558, 5.058, 15.285], [6.203, 3.453, 19.606], [9.655, 0.966, 14.38], [10.448, 8.545, 17.009], [6.678, 7.533, 15.116], [5.408, 0.378, 15.314], [1.537, 10.236, 17.917], [2.932, 5.215, 17.457], [4.57, 6.843, 14.855], [1.779, 3.345, 17.952], [2.491, 9.643, 14.16], [9.142, 6.877, 15.98], [1.235, 6.423, 14.1], [6.493, 2.251, 15.868], [1.064, 4.089, 12.955], [3.569, 1.464, 15.62], [7.16, 4.3, 17.613]]}, "structure_after_r2SCAN": {"cell_angstrom": [10.5, 10.5, 31.0], "elements": "O O Si O Si O Si O O O O Si O Si O O Si O O O O O O Si O O O O Si O O O Si Si Si O O Si O O Si O Si O O Si Si O O Si O Si Si O Si Si O O O O O O O O O O O Si O O Si Si O O Hf Hf O O O Hf Hf O O O O Hf Hf O Hf O Hf Hf O O O O O O O Hf Hf O O O O O O O O O Hf Hf O O O Hf Hf O O Hf O Hf O O O O Hf O Hf Hf O Hf Hf O O O O O Hf O Hf O O O O Sm O O Sm O O Sm O Sm O O O O Sm Sm Sm O Sm O Sm Sm O Sm O Sm O O O O", "tags": "000011001110110101010000001100001000010110110011101011110100011001001010111221221112122122212111212211112111122112121222212221112221122212121221111111111111111111111111111111", "positions_angstrom": [[2.664, 7.051, 7.711], [5.564, 3.476, 8.182], [6.219, 0.589, 7.212], [2.446, 10.055, 9.122], [5.311, 4.0, 12.039], [5.869, 0.288, 10.66], [6.163, 3.412, 6.682], [1.375, 8.033, 5.678], [6.985, 10.107, 13.113], [6.722, 6.516, 10.21], [0.902, 5.644, 10.741], [8.824, 4.387, 7.5], [5.197, 5.7, 12.109], [8.207, 3.106, 11.578], [7.292, 1.156, 8.324], [10.181, 7.134, 12.524], [5.41, 6.345, 6.188], [4.106, 7.074, 10.069], [6.736, 7.254, 5.879], [9.845, 10.017, 12.778], [0.376, 8.959, 7.929], [8.032, 5.595, 8.18], [9.531, 3.603, 8.74], [0.558, 3.048, 8.762], [3.46, 4.846, 8.76], [6.916, 9.828, 6.478], [6.912, 3.686, 12.353], [7.526, 2.444, 10.299], [0.179, 8.973, 6.331], [4.008, 6.889, 5.494], [3.392, 2.081, 8.782], [5.607, 4.732, 5.864], [0.484, 4.228, 11.418], [7.649, 8.38, 6.67], [3.836, 6.4, 8.638], [9.908, 4.815, 6.359], [5.872, 1.86, 6.215], [9.588, 0.315, 11.424], [5.21, 6.528, 7.787], [1.032, 8.216, 10.382], [6.536, 3.46, 15.996], [7.77, 8.082, 8.28], [5.403, 6.921, 11.023], [9.256, 7.035, 10.088], [9.162, 8.438, 6.032], [3.307, 0.58, 8.16], [7.951, 6.804, 9.219], [0.288, 0.164, 10.336], [2.716, 7.486, 13.312], [0.934, 4.253, 6.254], [4.386, 3.385, 13.144], [4.21, 3.451, 9.046], [7.193, 0.913, 9.928], [4.415, 10.339, 12.905], [0.962, 9.485, 9.39], [5.72, 9.934, 12.081], [0.987, 2.714, 5.632], [4.78, 3.538, 10.574], [1.383, 4.032, 7.783], [1.86, 5.415, 5.62], [4.829, 0.07, 7.908], [0.986, 3.088, 10.328], [8.333, 10.409, 10.49], [2.594, 0.757, 6.705], [7.766, 3.491, 6.7], [9.136, 1.811, 12.135], [0.278, 0.039, 5.824], [2.464, 6.873, 6.091], [5.663, 8.29, 11.815], [0.528, 1.597, 8.014], [10.601, 7.035, 10.975], [1.073, 1.298, 6.484], [10.798, 5.02, 19.426], [2.989, 6.713, 21.229], [9.59, 4.999, 21.01], [3.07, 8.538, 24.699], [1.599, 8.541, 23.306], [4.085, 8.849, 15.29], [9.57, 8.549, 23.098], [3.071, 1.536, 24.698], [9.406, 8.386, 20.935], [7.819, 1.113, 19.668], [8.298, 6.53, 20.761], [1.924, 10.29, 25.12], [5.145, 1.552, 19.365], [3.07, 5.034, 24.696], [10.987, 3.288, 23.583], [7.744, 7.137, 17.957], [8.324, 5.04, 24.683], [4.368, 6.787, 25.069], [5.733, 6.789, 23.593], [4.014, 1.582, 21.069], [4.367, 10.288, 25.074], [5.123, 6.644, 16.747], [2.841, 10.282, 21.303], [2.89, 5.051, 19.396], [9.57, 1.539, 23.101], [7.676, 8.92, 20.116], [1.602, 5.037, 23.3], [5.731, 10.288, 23.596], [4.246, 5.027, 20.994], [5.199, 8.429, 19.378], [5.443, 10.294, 21.34], [2.944, 3.349, 21.141], [4.316, 8.542, 23.113], [5.614, 5.244, 19.421], [10.77, 6.82, 21.426], [5.471, 3.284, 21.434], [8.368, 3.512, 20.558], [6.846, 8.54, 23.3], [5.734, 3.288, 23.593], [1.59, 3.294, 19.534], [10.756, 3.258, 21.455], [6.848, 1.537, 23.306], [10.558, 8.442, 19.293], [10.989, 6.789, 23.582], [3.996, 8.521, 21.086], [9.621, 6.792, 25.051], [7.178, 10.287, 25.118], [8.323, 8.54, 24.685], [9.574, 5.041, 23.098], [6.684, 7.006, 19.628], [1.923, 3.289, 25.12], [9.619, 10.292, 25.061], [4.32, 1.536, 23.112], [2.609, 8.531, 19.602], [1.468, 10.276, 19.647], [2.611, 1.475, 19.569], [8.325, 1.538, 24.689], [10.985, 10.292, 23.586], [4.368, 3.284, 25.069], [6.302, -0.184, 19.4], [9.386, 1.694, 20.843], [6.848, 5.04, 23.299], [7.179, 3.292, 25.114], [1.926, 6.786, 25.114], [5.523, 6.856, 21.49], [9.618, 3.29, 25.054], [1.621, 6.703, 19.624], [4.32, 5.035, 23.113], [7.222, 6.279, 16.188], [1.602, 1.54, 23.304], [7.18, 6.791, 25.113], [5.486, 10.269, 17.484], [6.236, 4.767, 15.057], [2.587, 2.936, 14.278], [10.366, 10.266, 21.28], [0.931, 8.395, 15.18], [3.761, 8.442, 17.43], [10.655, 1.643, 19.373], [9.329, 4.246, 11.468], [3.607, 1.394, 17.46], [0.996, 1.271, 14.415], [8.583, 8.318, 13.806], [2.005, 6.86, 17.639], [5.197, 3.156, 16.954], [8.885, 9.742, 15.579], [2.873, 5.124, 15.129], [6.676, 3.23, 19.124], [9.351, 1.106, 14.5], [10.132, 8.325, 16.882], [6.687, 7.538, 14.714], [5.67, 0.035, 15.046], [2.0, 10.155, 17.714], [3.628, 5.001, 17.23], [4.566, 6.713, 14.304], [2.216, 3.192, 17.6], [2.389, 9.74, 14.065], [9.159, 6.745, 15.529], [1.116, 6.372, 14.211], [7.123, 2.098, 15.345], [1.074, 4.109, 12.899], [3.703, 1.141, 15.249], [7.528, 4.2, 17.12]]}, "notes_on_the_results": {"known_limit": "Where our DFT code holds a lanthanide's 4f shell in the core, it uses pslibrary's PAW files with an added f projector. That projector was set by agreement with VASP, so a repeat in VASP isn't wholly independent. "}, "run_times": ["melt and quench of 2 cells with the learned potential PET-MAD, 64 runs (174 atoms): 2,109 to 6,602 s each on 4 vCPUs (AMD EPYC, Intel Xeon).", "r²SCAN relaxation in our DFT code, 126 runs (174 atoms): 210 to 1,578 s each on 16 vCPUs (AMD EPYC, Intel Xeon).", "HSE06 single point in our DFT code, 4 runs (174 atoms): 785 to 1,140 s each on 16 vCPUs (AMD EPYC, Intel Xeon)."]}